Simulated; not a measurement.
{"formula": "Tl2Ni2NpS4", "space_group": "C2/m", "property": "magnetic ground state among collinear orders", "method": {"name": "r²SCAN", "program": "dft", "known_error": "On compounds of Ce, Yb and the actinides in our tests, it told rightly whether a magnet has a net moment or is an antiferromagnet in 29 of 41, and gave moments to 30 of 43 that have no magnetic order."}, "notes": ["The moments are spins alone, and a site's is that within a sphere whose radius is about 0.4 of its atom's shortest bond.", "A label such as S1 counts that element's sites, in the structure's order.", "The values with spin–orbit coupling rest on a further run, with no atom moved and the spins started along c. All the others leave it out. A small change in an actinide's spin doesn't show that the coupling matters little.", "A partly filled 5f shell has several states in r²SCAN, and a calculation can end in one that is up to 0.1 eV per atom above the lowest, with another gap and another ranking of the magnetic orders.", "The moments on neptunium are the spins alone, without the orbital moment, which opposes the spin and is usually as large or larger. The real moments on neptunium, and their order, may be quite different, or they may vanish.", "r²SCAN puts the filled 5f levels of neptunium too high and the empty ones too low, so the real gap may be much wider than r²SCAN's."], "caution": "Some of these results are doubtful; see the notes after them.", "structure": {"cell": {"a": 14.17, "b": 3.853, "c": 7.755, "beta": 108.76}, "sites": [["Tl", "4i", 0.1381, 0, 0.5714], ["Ni", "4i", 0.31, 0, 0.0054], ["Np", "2a", 0, 0, 0], ["S", "4i", 0.1985, 0, 0.1648], ["S", "4i", 0.4677, 0, 0.2221]], "relaxed_in": "r²SCAN", "starting_structure": "a calculated one from the Alexandria database"}, "values": {"magnetic_order": "antiferromagnetic", "kind_of_order_is_decided_in_this_method": true, "net_moment_μB_per_formula_unit": 0.0, "site_moments_μB": {"Ni": [0.83, -0.83], "Np": [3.04, -3.04], "S1": [0.05, -0.05]}, "with_spin_orbit": {"sizes_of_spin_moments_μB": {"Ni": 0.82, "Np": 2.85}}, "without_it_on_the_same_k_points": {"sizes_of_spin_moments_μB": {"Ni": 0.83, "Np": 3.04}}, "list_of_orders": [{"order": "Ni opposed to Np (spins opposed in none of the Ni–Ni pairs at 2.62 Å, all of the Ni–Np pairs at 3.27 Å, all at 4.40 Å and all at 7.50 Å) with another filling of the orbitals", "energy_meV_per_magnetic_atom": -17.6}, {"order": "spins opposed in none of the Ni–Ni pairs at 2.62 Å, all of the Ni–Np pairs at 3.27 Å, all at 4.40 Å and none at 7.50 Å", "energy_meV_per_magnetic_atom": -15.5}, {"order": "Ni opposed to Np (spins opposed in none of the Ni–Ni pairs at 2.62 Å, all of the Ni–Np pairs at 3.27 Å, all at 4.40 Å and all at 7.50 Å)", "energy_meV_per_magnetic_atom": 0}, {"order": "the ground state's order (spins opposed in half of the Ni–Ni pairs at 2.62 Å, half of the Ni–Np pairs at 3.27 Å, all at 4.40 Å and half at 7.50 Å)", "energy_meV_per_magnetic_atom": 4.7}, {"order": "spins opposed in all of the Ni–Ni pairs at 2.62 Å, all of the Ni–Np pairs at 3.27 Å, none at 4.40 Å and none at 7.50 Å (0.4 μB on Ni)", "energy_meV_per_magnetic_atom": 34}]}, "ground_state": {"method": "r²SCAN", "program": "dft", "energy_above_hull_meV_per_atom": 34}, "notes_on_the_results": {"notes": ["By their coarse meshes of k-points, the list's energies can be several meV off.", "Spins are opposed in half of the Ni–Ni pairs at 2.55 Å and in half of the Ni–Np pairs at 3.32 Å. The spins form alternating (110) layers, 1.1 to 1.4 Å apart.", "This is the lowest state found from 12 collinear starts. The list's distances and energies, per Ni or Np atom, are from rougher runs with fewer k-points, on the structure to which parallel spins first relaxed. With the two compared states relaxed and with the full k-points, this state lies 2.1 meV per Ni or Np atom below the state that parallel spins led to. The order that is lowest in the list ends 2.1 meV per Ni or Np atom above this one. Some spins of a parallel start turned over by themselves, so there is no relaxed parallel state to compare with. The list leaves out further states, from +1.8 up. In the list, the states at −17.6, −15.5, 0 and +34 are metals.", "The state that parallel spins led to gains 27 meV per Ni or Np atom by a distortion that changes the crystal's symmetry, to which an opposed order led, and the comparison allows for that. Much of that gain may come from another filling of the f orbitals, and not from the atoms' moves.", "In its magnetic order, a distortion strains the crystal by up to 0.7% and shifts atoms by up to 0.09 Å, which is averaged out in the structure that is given. Before that averaging, Ni has 4 S at 2.29 to 2.35 Å."]}}